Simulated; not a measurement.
{"formula": "Sr4RhNbO8", "space_group": "Cmmm", "property": "spin–orbit splittings at the band edges", "method": {"name": "r²SCAN with spin–orbit coupling", "program": "dft", "known_error": "In our tests on 11 semiconductors with no atom heavier than tellurium, r²SCAN's split-off energies were typically 5% under the measured ones (in Carrier and Wei, arXiv:cond-mat/0403409), while its gaps are usually too narrow, and its spin splittings have had only one test against measurement (Sakano et al., arXiv:1205.3005)."}, "notes": ["The bands, and so the gap, were made self-consistent with spin–orbit coupling, with no atom moved.", "The crystal has an inversion, which with time reversal keeps every level twofold, so no band's spins are split.", "Coordinates of k are in the reciprocal axes of the conventional cell.", "The remaining notes are on the crystal's structure and ground state.", "In our tests on compounds of Rh, Ir, Pd, Pt or Au with oxygen or a halogen, the gap in r²SCAN was typically 30 to 50% narrower than HSE06's, which may itself be too wide."], "values": {"r²SCAN_gap_without_the_coupling_eV": 1.74, "r²SCAN_gap_with_the_coupling_eV": 1.73, "valence_top_at": "zone-boundary point k = (0.5, 0.5, 0.5)", "conduction_bottom_at": "zone-boundary point k = (0, 1, 0)", "valence_spin_splitting_meV": 0, "valence_spin_splitting_coefficient_α_eV_Å": 0, "conduction_spin_splitting_meV": 0, "conduction_spin_splitting_coefficient_α_eV_Å": 0}, "structure": {"cell": {"a": 5.567, "b": 12.711, "c": 5.559}, "sites": [["Sr", "4i", 0, 0.3524, 0], ["Sr", "4j", 0, 0.1453, 0.5], ["Rh", "2a", 0, 0, 0], ["Nb", "2c", 0.5, 0, 0.5], ["O", "4i", 0, 0.1641, 0], ["O", "4j", 0, 0.3395, 0.5], ["O", "8o", 0.2527, 0, 0.2535]], "relaxed_in": "r²SCAN", "starting_structure": "a guess, made by putting other elements into another crystal's structure, and relaxing or resizing it with learned potentials"}, "ground_state": {"method": "r²SCAN", "program": "dft", "energy_above_hull_meV_per_atom": 0, "magnetic_order": "none"}, "notes_on_the_results": {"notes": ["Without the coupling, neither edge is a threefold level that lies clear of the other bands, so no split-off energy is given."]}, "run_times": {"this_property": ["r²SCAN+SOC single point with band energies (14 atoms, 48 k-points, with a search for the band edges over many further k-points): 18 s on 16 vCPUs (AMD EPYC)."]}}